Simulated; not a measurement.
{"formula": "Pb2Ti3O8", "space_group": "C2/m", "property": "surface energy and band edges", "of": {"face": "(3 1 -1)", "termination": "O, with O at 0.19 Å and Ti at 0.47 Å beneath it as cut"}, "method": {"name": "r²SCAN+rVV10 on a slab, with HSE06 for the band edges that are marked so", "program": "dft", "known_error": "In our tests on ten faces, ionisation energies were on average 0.4 eV off in HSE06 and 0.8 in r²SCAN, and up to 1.1 and 1.7 too low (MgO), and seven faces' affinities 0.3 and 0.4 eV off on average, and up to 0.9 and 1.2; the surface energy is untested."}, "notes": ["Layers, chains or molecules can stay where the learned potential left them, with forces under the limit, so the outer atoms' moves are unsure.", "The cut breaks 7.1 Ti–O (1.95 to 2.05 Å) and 3.5 Pb–O (2.35 Å) bonds per nm², besides 3.5 Pb–O (2.92 Å) contacts, for the two new faces together.", "The slab is bare and stoichiometric. A learned potential (PET-OMat) chose its cut and starting positions, from which r²SCAN+rVV10 relaxed it, with its middle held. A reconstruction may have been missed.", "The remaining notes are on the crystal's structure and ground state.", "The gap in r²SCAN+rVV10 is typically 20 to 30% too narrow, by our tests."], "caution": "Some of these results are doubtful; see the notes after them.", "values": {"surface_energy_J_per_m2": 0.62, "ionisation_energy_eV": 5.73, "electron_affinity_eV": 3.84, "ionisation_energy_hse06_eV": 6.12, "electron_affinity_hse06_eV": 3.31, "gap_at_face_eV": 1.89, "tensile_surface_stress_averaged_over_directions_N_per_m": 0.4, "outer_atoms_move_out_from_slab_middle_A": {"O": -0.36}}, "structure": {"cell": {"a": 12.214, "b": 5.999, "c": 5.133, "beta": 109.71}, "sites": [["Pb", "4i", 0.2933, 0, 0.8368], ["Ti", "2a", 0, 0, 0], ["Ti", "4h", 0, 0.2591, 0.5], ["O", "4i", 0.0874, 0, 0.3974], ["O", "4i", 0.4022, 0, 0.5365], ["O", "8j", 0.0905, 0.2273, 0.8908]], "relaxed_in": "r²SCAN+rVV10", "starting_structure": "a calculated one, made by putting other elements into a structure from the Materials Project or the Crystallography Open Database and relaxing it with the learned potential PET-OMat", "slab": {"atoms": 78, "thickness_A": 18.8, "surface_cell": {"a": 7.18, "b": 7.9, "gamma": 87.7}}}, "ground_state": {"method": "r²SCAN+rVV10", "program": "dft", "energy_above_hull_meV_per_atom": 39, "magnetic_order": "none"}, "notes_on_the_results": {"notes": ["Relaxing moves O atoms by up to 1.1 Å, so the values are of a face that has rearranged, and may no longer end as it was cut.", "The values leave out spin–orbit coupling, which takes the crystal's gap from 1.89 to 1.83 eV, and can move both band edges."]}, "run_times": {"this_property": ["The learned potential PET-OMat, first guess at the structure, which DFT may not use (13 atoms): 18 s on 4 vCPUs (Intel Xeon).", "The learned potential PET-OMat, screening and relaxations of candidate slabs, 3 runs (at most 128 atoms): from 69 s (1 face) to 7.2 min (14 faces) on 16 vCPUs (AMD EPYC), summing to 10 min.", "r²SCAN+rVV10 relaxation in a fixed cell (26 atoms, 12 k-points, cell with vacuum, 7 steps): 40 s on 4 vCPUs (Intel Xeon 6975P-C).", "r²SCAN+rVV10 single point, 7 runs (cell with vacuum): from 11 s (26 atoms, 12 k-points) to 24 s (78 atoms, 9 k-points) on 16 vCPUs (AMD EPYC), summing to 2.0 min.", "r²SCAN+rVV10 single point, 5 runs: from 12 s (13 atoms, 80 k-points) to 21 s (26 atoms, 6 k-points, cell with vacuum) on 4 vCPUs (AMD EPYC), summing to 76 s.", "r²SCAN+rVV10 relaxation in a fixed cell, 5 runs (cell with vacuum): from 20 s (26 atoms, 12 k-points, 6 steps) to 65 s (78 atoms, 9 k-points, 9 steps) on 16 vCPUs (AMD EPYC), summing to 3.0 min.", "r²SCAN+rVV10 single point with band energies, 3 runs (cell with vacuum): from 27 s (39 atoms, 16 k-points, bands at 28 k-points) to 56 s (78 atoms, 9 k-points, bands at 20 k-points) on 16 vCPUs (AMD EPYC), summing to 1.9 min.", "r²SCAN+rVV10 single point with band energies, 2 runs (13 atoms, bands at 1 k-point): 8 s (60 k-points) and 8 s (48 k-points) on 4 vCPUs (AMD EPYC).", "HSE06 single point, 4 runs: from 16 s (13 atoms, 60 k-points) to 50 s (52 atoms, 4 k-points, cell with vacuum) on 16 vCPUs (AMD EPYC), summing to 2.0 min.", "Together these used 5.3 vCPU-hours.", "These runs were for 3 cuts of its faces together."]}}